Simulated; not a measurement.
{"formula": "FrTmO2", "space_group": "P6_3/mmc", "property": "refractive index and optical absorption", "method": {"name": "r²SCAN by independent particles, moved to HSE06's gap, without excitons, local fields, phonons or spin–orbit coupling", "program": "our DFT code", "known_error": "We have no test with 4f electrons held in the core, and in our tests on 54 other crystals with direct gaps over 1.2 eV, it missed the refractive index measured below the gap by 3% on average."}, "notes": ["The 4f electrons of Tm are held in the core, so every transition from or to them is missing, and the real crystal can absorb light below these onsets.", "The onsets share the error of HSE06's gap. In our tests on six semiconductors with 4f electrons in the core, HSE06's gap was narrower than the measured one, mostly an edge of absorption, by 0.35 eV on average and by up to 0.6.", "The remaining notes are on the crystal's structure and ground state.", "Nearly all the compounds of Fr from which the hull is built are copies of like elements' compounds, so a missing competing phase is likelier than usual.", "Tm is calculated as trivalent, with its 4f electrons held in the core, so their moment and levels are left out. Its PAW file is pslibrary's, regenerated with an added f projector that was set by agreement with VASP.", "Tm's empty 4f level may really lie below the conduction band, and narrow the gap.", "The gap in r²SCAN is usually too narrow, unless a real 4f level lies inside it.", "The ground state's values with spin–orbit coupling are our DFT code's without it, plus the changes that VASP finds in r²SCAN, since our DFT code can't add it with our PAW files that hold 4f electrons in the core."], "caution": "Some of these results are doubtful; see the notes after them.", "structure": {"cell": {"a": 3.516, "c": 13.84}, "sites": [["Fr", "2c", "1/3", "2/3", 0.25], ["Tm", "2a", 0, 0, 0], ["O", "4f", "1/3", "2/3", 0.5782]], "relaxed_in": "r²SCAN", "starting_structure": "a guess, made by putting other elements into another crystal's structure, with its cell estimated from like compounds, by learned potentials and a fit to DFT's volumes"}, "values": {"refractive_index_at_long_wavelengths": 1.98, "electronic_permittivity": 3.91, "refractive_index_at_589_nm": 2.01, "refractive_index_at_589_nm_by_polarisation": {"across c": 2.04, "along c": 1.97}, "birefringence_at_long_wavelengths": 0.07, "birefringence_at_589_nm": 0.068, "abbe_number": 37, "onset_of_direct_absorption_at_1_per_μm_eV": 4.31, "onset_above_band_gap_eV": 0.43, "onset_of_direct_absorption_at_10_per_μm_eV": 5.47, "direct_absorption_at_589_nm_per_μm": 0, "efficiency_of_an_ideal_solar_cell_0.5_μm_thick_by_direct_absorption_percent": 0.0}, "ground_state": {"method": "r²SCAN", "program": "our DFT code", "energy_above_hull_meV_per_atom": 64, "magnetic_order_without_4f_moments": "none"}, "notes_on_the_results": {"notes": ["Every transition is moved up by 0.79 eV, which makes the least direct gap 4.25 eV, as in HSE06. The band gap in HSE06 is 3.89 eV, and without phonons nothing is absorbed between the two.", "The transition across r²SCAN's least direct gap, at M, is weak: its Kane energy 2|p|²/m is 0.57 eV, as a mean over polarisations (0.00 across c and 1.7 along c). The first transition at that point whose mean Kane energy is 1 eV or more lies 1.93 eV higher.", "Some polarisation reaches 1 per μm at 4.26 eV, and at 4.68 eV all of them do, a spread of 0.42 eV. By axis, it is first reached at 4.68 eV across c and 4.26 eV along c.", "Up to 11 eV, the mean ε₂, smoothed by 0.1 eV, has peaks of 3.8 at 7.1 eV, 4.0 at 7.9 eV and 4.3 at 9.0 eV.", "Spin–orbit coupling, which is left out, narrows the least direct gap by an estimated 0.07 eV, and may move the onsets by as much."]}, "run_times": {"this_property": ["Our DFT code, HSE06 single point with band energies (8 atoms, 54 k-points, bands at 3 k-points): 2.1 min on 16 vCPUs (Intel Xeon).", "Our DFT code, r²SCAN single point with independent-particle optics, 2 runs (8 atoms, 128 k-points): 8 s (1 k-point for the optics, 25 empty bands) and 3.0 min (40 empty bands, k·p interpolation between the k-points) on 4 vCPUs (Intel Xeon).", "Together these used 46 vCPU-minutes."]}}